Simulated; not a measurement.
{"formula": "V3Mn2Ga2", "space_group": "R-3m", "property": "magnetic ground state among collinear orders", "method": {"name": "r²SCAN", "program": "dft", "known_error": "On metals of V to Ni other than oxides and halides in our tests, it told rightly whether a magnet has a net moment or is an antiferromagnet in 82 of 96, made strong magnets' net moments 14% too large on average, and gave moments to 13 of 22 that have no magnetic order. Its competing phases and elements may have used any of our builds. Put on one zero, their energies agreed within 0.13 meV per atom in nine of ten, but about one magnetic run in fifty ended in another state."}, "notes": ["The moments are spins alone, and a site's is that within a sphere whose radius is about 0.4 of its atom's shortest bond.", "A label such as V1 counts that element's sites, in the structure's order.", "Plain r²SCAN's moments in the antiferromagnetic metals that we tested were about right where the measured ones are large, but 1 to 2 μB too high where those are about 2 μB or less. Plain r²SCAN also gives moments, small or large, to many metals that have no magnetic order.", "r²SCAN's large moments on V made several metals' volumes over 5% too large in our tests."], "caution": "Some of these results are doubtful; see the notes after them.", "structure": {"cell": {"a": 4.249, "c": 18.186}, "sites": [["V", "3a", 0, 0, 0], ["V", "6c", 0, 0, 0.1476], ["Mn", "6c", 0, 0, 0.2846], ["Ga", "6c", 0, 0, 0.4266]], "relaxed_in": "r²SCAN", "starting_structure": "a calculated one from the Alexandria database"}, "values": {"magnetic_order": "antiferromagnetic", "kind_of_order_is_decided_in_this_method": true, "net_moment_μB_per_formula_unit": 0.0, "site_moments_μB": {"V1": [1.8, -1.8], "V2": [1.33, -1.33], "Mn": [2.88, -2.88], "Ga": [0.03, -0.03]}, "list_of_orders": [{"order": "the ground state's order (spins opposed in all of the Mn–V2 pairs at 2.51 Å, all of the V2–V2 pairs at 2.52 Å and all of the Mn–V1 pairs at 2.59 Å)", "energy_meV_per_magnetic_atom": -79}, {"order": "spins opposed in all of the Mn–V2 pairs at 2.51 Å, none of the V2–V2 pairs at 2.52 Å and all of the Mn–V1 pairs at 2.59 Å (0.4 to 1.7 μB on V)", "energy_meV_per_magnetic_atom": 0}, {"order": "spins opposed in all of the Mn–V2 pairs at 2.51 Å, 2/3 of the V2–V2 pairs at 2.52 Å and 2/3 of the Mn–V1 pairs at 2.59 Å (1.0 μB on V)", "energy_meV_per_magnetic_atom": 56}]}, "ground_state": {"method": "r²SCAN", "program": "dft", "energy_above_hull_meV_per_atom": 32}, "notes_on_the_results": {"notes": ["By their coarse meshes of k-points, the list's energies can be several meV off.", "Spins are opposed in all of the Mn–V2 pairs at 2.49 Å and in all of the V2–V2 pairs at 2.55 Å.", "This is the lowest state found from 12 collinear starts. The list's distances and energies, per V or Mn atom, are from rougher runs with fewer k-points, on the structure relaxed from parallel spins. With the two compared states relaxed and with the full k-points, this state lies 84 meV per V or Mn atom below the state that parallel spins led to. Some spins of a parallel start turned over by themselves, so there is no relaxed parallel state to compare with. The list leaves out further states, from +84 up."]}}